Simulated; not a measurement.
{"formula": "RbSnBrCl2", "space_group": "P2_1/m", "property": "refractive index and optical absorption", "method": {"name": "r²SCAN+rVV10 by independent particles, moved to HSE06's gap, without excitons, local fields, phonons or spin–orbit coupling", "program": "dft", "known_error": "In our tests on 54 crystals with direct gaps over 1.2 eV, it missed the refractive index measured below the gap by 3% on average, while Abbe numbers were about a quarter too high, and absorption near the edge was often only half the measured."}, "notes": ["The onsets share the error of HSE06's gap. In our tests on 31 oxides and halides of Zn, Cd, Ga, In, Ge, Sn or Sb, HSE06's gap was nearly always narrower than the measured one, by 0.55 eV on average.", "If this is a halide perovskite, its gap with the coupling is far too narrow: in our tests by 0.5 eV with germanium, and in static cubic cells by 1.1 to 2.1 with tin and 1.5 with lead.", "Coordinates of k are in the reciprocal axes of the conventional cell.", "The remaining notes are on the crystal's structure and ground state.", "The gap of a halide in r²SCAN+rVV10 is typically 25 to 35% too narrow, by our tests."], "caution": "Some of these results are doubtful; see the notes after them.", "structure": {"cell": {"a": 5.971, "b": 7.034, "c": 8.019, "beta": 104.9}, "sites": [["Rb", "2e", 0.1791, 0.25, 0.3106], ["Sn", "2e", 0.4022, 0.25, 0.8896], ["Br", "2e", 0.8509, 0.25, 0.8696], ["Cl", "4f", 0.3056, 0.5059, 0.6689]], "relaxed_in": "r²SCAN+rVV10", "starting_structure": "a calculated one, made by putting other elements into a structure from the Materials Project or the Crystallography Open Database and relaxing it with the learned potential PET-OMat"}, "values": {"refractive_index_at_long_wavelengths": 1.94, "electronic_permittivity": 3.75, "refractive_index_at_589_nm": 2.03, "refractive_index_at_589_nm_by_polarisation": {"nearly perpendicular to the ab plane": 1.88, "along b": 1.95, "at 3° from a": 2.25}, "birefringence_at_long_wavelengths": 0.265, "birefringence_at_589_nm": 0.369, "abbe_number": 12, "onset_of_direct_absorption_at_1_per_μm_eV": 3.61, "onset_above_band_gap_eV": 0.07, "onset_of_direct_absorption_at_10_per_μm_eV": 3.68, "direct_absorption_at_589_nm_per_μm": 0, "efficiency_of_an_ideal_solar_cell_0.5_μm_thick_by_direct_absorption_percent": 0.9}, "ground_state": {"method": "r²SCAN+rVV10", "program": "dft", "energy_above_hull_meV_per_atom": 12, "magnetic_order": "none"}, "notes_on_the_results": {"notes": ["Every transition is moved up by 0.46 eV, which makes the least direct gap 3.61 eV, as in HSE06. The band gap in HSE06 is 3.54 eV, and without phonons nothing is absorbed between the two.", "The transition across r²SCAN+rVV10's least direct gap, at a point near k = (0.5, 0.17, −0.5), is allowed: its Kane energy 2|p|²/m is 1.42 eV, as a mean over polarisations.", "Some polarisation reaches 1 per μm at 3.61 eV, and at 3.91 eV all of them do, a spread of 0.31 eV. The first polarisation lies at 5° from a and the last nearly perpendicular to the ab plane, 87° apart.", "Up to 11 eV, the mean ε₂, smoothed by 0.1 eV, has peaks of 5.3 at 3.9 eV, 3.6 at 6.6 eV and 3.7 at 10.0 eV.", "Spin–orbit coupling, which is left out, narrows the least direct gap by 0.07 eV, and may move the onsets by as much."]}, "run_times": {"this_property": ["HSE06 single point with band energies (10 atoms, 24 k-points, bands at 5 k-points): 15 s on 16 vCPUs (AMD EPYC).", "r²SCAN+rVV10 single point with independent-particle optics (10 atoms, 48 k-points, 24-point k-mesh for the optics, 101 bands, k·p interpolation between the k-points): 58 s on 4 vCPUs (AMD EPYC).", "r²SCAN+rVV10 single point with independent-particle optics (10 atoms, 48 k-points, 1 k-point for the optics, 24 empty bands): 28 s on 4 vCPUs (AMD EPYC).", "Together these used 9.7 vCPU-minutes."]}}